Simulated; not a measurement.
{"formula": "HoVB4", "space_group": "Pbam", "property": "optical response and colour of a metal", "method": {"name": "r²SCAN", "program": "our DFT code", "known_error": "In our tests on 21 metals, its reflectance near 633 nm missed the measured one by 4 percentage points in the median, but by 19 to 28 in copper, TiN and AuAl₂, and in an earlier test by 38 in VN."}, "notes": ["The spectrum is that of independent particles, without local fields or spin–orbit coupling. The free electrons' damping isn't calculated, but taken as 0.1 eV. The transitions between bands are smeared by 0.1 eV, and their lifetimes, which would smooth peaks and dips, are left out.", "A reflectance is a flat surface's at normal incidence, and the colour is that of its mirror reflection in daylight. They and ε are means over polarisations. The film is free-standing and has that mean ε, and the sunlight is AM1.5G. The sphere is far smaller than the wavelength, and a value for a range is a mean over photon energy.", "The 4f electrons of Ho are held in the core, so every transition from or to them is missing.", "The lowest plasmon is taken as the first energy at which ε₁ rises through zero with an ε₂ under 2, or under 5 if that zero is sharp. The strongest peak of energy loss can lie far higher. Over 8 eV ε₁ often grazes zero, so the plasmon can be many eV wide, and another zero could have counted. Its energy hasn't been tested against measurement.", "The remaining notes are on the crystal's structure and ground state.", "Ho is calculated as trivalent, with its 4f electrons held in the core, so their moment and levels are left out. Its PAW file is pslibrary's, regenerated with an added f projector that was set by agreement with VASP."], "structure": {"cell": {"a": 5.984, "b": 11.581, "c": 3.42}, "sites": [["Ho", "4g", 0.1241, 0.1515, 0], ["V", "4g", 0.1271, 0.4171, 0], ["B", "4h", 0.0233, 0.6922, 0.5], ["B", "4h", 0.1149, 0.5475, 0.5], ["B", "4h", 0.1357, 0.9676, 0.5], ["B", "4h", 0.2138, 0.8144, 0.5]], "relaxed_in": "r²SCAN", "starting_structure": "a calculated one from the Materials Project"}, "values": {"unscreened_plasma_energy_of_free_electrons_eV": 1.9, "least_unscreened_plasma_energy_over_polarisations_eV": 1.47, "polarisation_of_plasmon_and_onset": "along c", "lowest_plasmon_eV": 20.44, "interband_onset_eV": null, "reflectance_percent": {"450 nm": 45, "550 nm": 46, "633 nm": 47, "650 nm": 48}, "permittivity_at_633_nm": {"ε1": 5.6, "ε2": 17}, "interband_ε2": {"0.5 eV": 38, "0.75 eV": 29, "1 eV": 28, "1.25 eV": 24, "1.5 eV": 20, "2 eV": 17, "3 eV": 13, "5 eV": 9.4}, "colour_CIELAB": {"L*": 74, "a*": -1, "b*": 1, "C*": 1}, "sunlight_absorbed_by_an_opaque_piece_percent": 50, "daylight_through_a_10_nm_film_percent": 26, "width_of_hyperbolic_range_eV": 0.0, "absorption_of_a_small_sphere_in_water_um2_per_um3": {"400 to 700 nm": 14, "700 to 1350 nm": 5.0}, "mean_interband_ε2_from_800_to_2500_nm": 27}, "ground_state": {"method": "r²SCAN", "program": "our DFT code", "energy_above_hull_meV_per_atom": 0, "magnetic_order_without_4f_moments": "none"}, "notes_on_the_results": {"notes": ["The free electrons' plasma energy is 1.90 eV (1.5 along a, 1.8 along b and 2.4 along c). The plasmon is given for light polarised along c, where the crystal conducts best. That polarisation's ε₁ first rises through zero at 0.78 eV, but with an ε₂ of 25 that is too damped to count as a plasmon. The lowest zero that is sharp, or has little loss, is the plasmon at 20.44 eV.", "For light polarised along c, the ε₂ of the transitions between bands is already over 1 at 0.3 eV, the lowest energy that is looked at, so no onset is given. A clear window, in which it stays under 1 just above the plasmon, is looked for only where the plasmon lies under 5 eV.", "At 633 nm, depending on the polarisation, it reflects 47% along a, 49% along b and 47% along c, a contrast of 2 points.", "The absorption of a small sphere of it in water has no strong, clear peak between 0.5 and 5 eV, but rises to 42 μm² per μm³ by 5 eV. The sphere's plasmon needs ε₁ near −3.5 and a small ε₂.", "From 5.27 eV to 8 eV, the highest that is looked at, ε₁ is negative for one polarisation and positive for another, and that is the widest of several such stretches. But to count as hyperbolic it has to be larger in size than ε₂ in both, and no such range is 0.05 eV wide. Within that stretch it comes nearest at 5.64 eV, where ε is 1.6 + 8.0i along a, 2.2 + 7.7i along b and −3.0 + 11i along c."]}, "run_times": {"this_property": ["Our DFT code, r²SCAN single point with independent-particle optics (24 atoms, 252 k-points, 121 empty bands): 21 min on 16 vCPUs (AMD EPYC)."]}}